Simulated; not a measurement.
{"material": "amorphous Ta₈₈Sc₁₂ oxide", "nominal_atomic_percent": {"O": 70.41, "Sc": 3.55, "Ta": 26.04}, "how_its_cells_were_made": "The learned potential PET-MAD-S 1.6 cooled 6 melts of about 101 atoms (starting temperature 4100 to 4400 K) at 90 to 97 K/ps, with its pressure corrected to DFT's, to 45% of their starting temperature, and then to 300 K in a few ps. VASP, in r²SCAN+rVV10 without spin, then relaxed each glass's atoms and volume at 0 K. Springs kept the hot anions from pairing. So fast a quench leaves more disorder than a real glass has, and the composition may really crystallise or unmix.", "cells": 6, "density": {"method": "The volume that VASP's r²SCAN+rVV10 gave after the learned potential's quench.", "known_error": "It was 4% from the measured density (root mean square) in 45 oxide glasses and dense films.", "g_per_cm3": 7.29}, "thermal_conductivity": {"method": "Calculated by the harmonic theory of Allen and Feldman, in r²SCAN+rVV10 without spin, by our plane-wave PAW DFT code. That relaxed each cell's atoms again at its volume, to 0.003 eV/Å, and found its force constants by perturbation theory, at 500 eV and Γ. They were interpolated to 4×4×4 wavevectors, with the long-ranged forces of the Born charges. A mode's diffusivity sums its couplings to the others by the heat flux, and we gave that sum's delta function a Gaussian's standard deviation of 1.1 meV, which is four spacings of the lower half of the modes. The modes have Bose–Einstein statistics, and the structure is frozen at every temperature. Anharmonicity, the long free paths of sound waves, any electrons' heat and a film's interfaces are left out.", "known_error": "It usually reads low, and it failed its check on films. For about 55 bulk oxide glasses at room temperature, it gave a median 0.8 of the measured value, and 0.65 to 1.1 for eight in ten. About a quarter of those were measured as diffusivities, which we multiplied by our own heat capacities. For 19 oxide and nitride films the median was 0.8 too, but that range was 0.5 to 1.6, and it predicted the changes between one laboratory's films no better than assuming none. In–Zn and In–Ga–Zn oxides read 0.45 to 0.75, and no oxide of Hf or Zr could be checked. Other temperatures are nearly unchecked, and the cold values can be much lower still, as Si₃N₄'s was at 100 K.", "numerical_tests": "In tests on three to fourteen oxide cells each, other k-points, a higher cutoff or HSE06 moved the value at 300 K by under 2%. Twice the atoms moved Al₂O₃'s by 2%, and SiO₂'s by −1 ± 8%. VASP's force constants, with our own sum, agreed within 3% in two cells.", "cautions": ["Some of these results are doubtful; see the notes after them."], "at_300_k_w_per_m_k": 0.7, "its_standard_error_over_the_cells": 0.02, "by_cell_at_300_k_w_per_m_k": {"1": 0.734, "2": 0.662, "3": 0.662, "4": 0.699, "5": 0.779, "6": 0.661}, "thermal_diffusivity_at_300_k_mm2_per_s": 0.312, "by_temperature_w_per_m_k": {"100 K": 0.365, "150 K": 0.492, "200 K": 0.583, "250 K": 0.65, "300 K": 0.7, "400 K": 0.764, "500 K": 0.802, "600 K": 0.826}, "notes_on_the_results": {"cautions": ["In cell 5, some interpolated modes away from Γ are imaginary, and are left out."]}}, "minimum_thermal_conductivity": {"method": "Cahill and Pohl's formula, for comparison, with the speeds of sound from Voigt's averages of VASP's r²SCAN+rVV10 elastic constants. For those a learned potential proposed how the ions follow a strain.", "known_error": "For about 75 oxides and nitrides, the value at 300 K was a median 1.0 times the measured one, and 0.7 to 1.6 for eight in ten. Such cells' Young's moduli average about a fifth under the measured ones, so the speeds are probably a tenth low.", "longitudinal_and_transverse_speeds_km_per_s": [4.03, 2.21], "at_300_k_w_per_m_k": 0.77, "at_high_temperature_w_per_m_k": 0.82}, "thermodynamics": {"method": "Our harmonic sums over the same r²SCAN+rVV10 modes of our DFT code, at constant volume.", "known_error": "They weren't checked against measurements. They leave out anharmonicity, expansion, the glass transition and the configurational entropy.", "heat_capacity_j_per_g_k": {"100 K": 0.132, "150 K": 0.194, "200 K": 0.242, "250 K": 0.279, "300 K": 0.307, "400 K": 0.344, "500 K": 0.366, "600 K": 0.379}, "vibrational_entropy_at_300_k_j_per_k_and_mole_of_atoms": 20.1, "zero_point_energy_mev_per_atom": 71.8}, "vibrations": {"method": "Our sums over the same harmonic r²SCAN+rVV10 modes and Allen–Feldman diffusivities of our DFT code, with the cells pooled. A participation ratio is 1 where all atoms share a mode's energy equally.", "known_error": "They weren't checked against measurements. In four cells of various glasses, VASP's wavenumbers agreed within about 5 cm⁻¹ (root mean square). So small a cell describes the lowest band poorly, and overstates a localised mode's participation ratio.", "columns": ["per cent of the modes", "their mean diffusivity in mm²/s", "per cent of the conductivity at 300 K", "their mean participation ratio at Γ", "per cent of the infrared intensity at Γ, by the Born charges of every cell"], "by_wavenumber_per_cm": {"0 to 100": [10.9, 0.516, 24.3, 0.25, 0.8], "100 to 200": [17.1, 0.335, 23.8, 0.34, 4.2], "200 to 300": [16.6, 0.296, 18.9, 0.39, 13.0], "300 to 400": [13.7, 0.28, 13.4, 0.36, 14.9], "400 to 500": [12.2, 0.215, 7.9, 0.28, 12.2], "500 to 600": [7.7, 0.181, 3.5, 0.17, 16.5], "600 to 700": [8.5, 0.233, 4.0, 0.2, 21.9], "700 to 800": [4.6, 0.22, 1.7, 0.19, 9.9], "800 to 900": [4.3, 0.324, 1.8, 0.2, 3.5], "900 to 1000": [3.9, 0.198, 0.8, 0.13, 2.9], "1000 to 1100": [0.4, 0.037, 0.0, 0.06, 0.2]}}, "dielectric_response": {"method": "Perturbation theory in r²SCAN+rVV10 by our DFT code, on a shifted 2×2×2 mesh, with the ions' part from the harmonic modes at Γ. One soft mode can dominate that part in a cell, so these are medians over every cell.", "known_error": "These weren't themselves checked against measurements. In 356 oxide cells both constants were a median 2% above those of a method in VASP, whose static constant erred by about 25% against measured oxides. That one was 1.6 to 1.8 times too high for five of nine films with much La or Zr, and only 0.4 to 0.6 of the four highest measured constants, those of Nb₂O₅, SrTa₂O₆, LaLuO₃ and a bismuth borate.", "electronic_dielectric_constant": 4.28, "static_dielectric_constant": 18.9, "mean_born_charges_e": {"O": -2.45, "Sc": 4.15, "Ta": 6.06}}, "run_times": ["r²SCAN+rVV10 relaxation, perturbation theory with a field and Allen–Feldman sums in our DFT code, 6 runs (101 to 102 atoms): 561 to 653 s each on 16 vCPUs (AMD EPYC)."]}